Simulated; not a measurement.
{"formula": "CsRb2CdBr5", "space_group": "I4/mcm", "property": "electric field gradients and quadrupole couplings", "method": {"name": "r²SCAN+rVV10", "program": "dft", "known_error": "In our tests on 74 crystals, 83 quadrupole couplings of various elements lay typically 10% from the measured ones, and within 25% four times in five, though small ones can be far off."}, "notes": ["The gradients are for atoms at rest. Vzz is the tensor's principal value of largest size. A coupling is the size of eQVzz/h, for the isotope's tabulated quadrupole moment Q (Stone, IAEA, INDC(NDS)-0833, 2021). A site's number counts its element's sites in the structure's order.", "The remaining notes are on the crystal's structure and ground state.", "The gap of a halide in r²SCAN+rVV10 is typically 25 to 35% too narrow, by our tests."], "values": {"sites": {"Cs": {"Vzz_1e21_V_per_m2": -2.87, "asymmetry": 0.0, "isotope": "133Cs", "quadrupole_coupling_size_MHz": 0.238, "highest_NQR_line_MHz": 0.051}, "Rb": {"Vzz_1e21_V_per_m2": -3.69, "asymmetry": 0.17, "isotope": "87Rb", "quadrupole_coupling_size_MHz": 11.9, "highest_NQR_line_MHz": 5.98}, "Cd": {"Vzz_1e21_V_per_m2": -3.33, "asymmetry": 0.0}, "Br1": {"Vzz_1e21_V_per_m2": -0.27, "asymmetry": 0.0, "Vzz_axis": "along c", "isotope": "79Br", "quadrupole_coupling_size_MHz": 2.0, "highest_NQR_line_MHz": 1.0}, "Br2": {"Vzz_1e21_V_per_m2": 21.2, "asymmetry": 0.06, "Vzz_axis": "towards a neighbouring Cd", "isotope": "79Br", "quadrupole_coupling_size_MHz": 159, "highest_NQR_line_MHz": 79.3}}}, "structure": {"cell": {"a": 9.138, "c": 15.569}, "sites": [["Cs", "4a", 0, 0, 0.25], ["Rb", "8h", 0.1538, 0.6538, 0], ["Cd", "4b", 0, 0.5, 0.25], ["Br", "4c", 0, 0, 0], ["Br", "16l", 0.1552, 0.6552, 0.355]], "relaxed_in": "r²SCAN+rVV10", "starting_structure": "a calculated one from the Alexandria database"}, "ground_state": {"method": "r²SCAN+rVV10", "program": "dft", "energy_above_hull_meV_per_atom": 12, "magnetic_order": "none"}, "notes_on_the_results": {"notes": ["By Löwdin's projections, Br1's p orbital along the axis of Vzz holds 1.88 electrons, and the two across it 1.92 each on average; Br2's p orbital along the axis of Vzz holds 1.79 electrons, and the two across it 1.91 each on average. These counts move charge from anions to cations, so they compare only between sites with like neighbours, and to about 0.03 electron. In our tests an imbalance of under 0.2 electron followed the gradient poorly."]}, "run_times": {"this_property": ["r²SCAN+rVV10 single point with electric field gradients (18 atoms, 75 k-points): 21 s on 4 vCPUs (AMD EPYC).", "r²SCAN+rVV10 single point (18 atoms, 75 k-points): 55 s on 4 vCPUs (Intel Xeon).", "Together these used 5.1 vCPU-minutes."]}}